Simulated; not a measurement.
{"formula": "Hf3N4", "space_group": "C2/m", "property": "point defect", "of": {"defect": "P on N's site", "site": ["N", "4i", 0.3799, 0, 0.1098]}, "method": {"name": "r²SCAN supercell at one k-point, searched from several starting structures in PBEsol, relaxed in VASP, given its energies by single points in our DFT code, corrected for its size, and set against HSE06's band edges", "program": "VASP 6.6.1 for the supercells' structures, with our DFT code for their energies, our DFT code for the band edges and the permittivity, and pydefect 0.10.1 for the correction", "known_error": "This sort of defect wasn't checked systematically, but donors' levels deeper than 0.1 eV were 0.4 eV from measured ones on average, and anion vacancies' 0.6 eV; formation energies were 0.5 eV off for Schottky and Frenkel pairs, nearly all in halides, and a like calculation of neutral oxygen vacancies was 0.8 eV off. All those tests but the oxygen vacancies' had VASP's energies for the supercells, and not our DFT code's. The cells weren't relaxed again in our DFT code, which would usually change the energies only slightly. A capture's relaxation and emission peak are more sensitive to that."}, "notes": ["The remaining notes are on the crystal's structure and ground state.", "The gap in r²SCAN is typically 20 to 30% too narrow, by our tests."], "caution": "Some of these results are doubtful; see the notes after them.", "structure": {"cell": {"a": 10.579, "b": 3.201, "c": 5.631, "beta": 105.48}, "sites": [["Hf", "2a", 0, 0, 0], ["Hf", "4i", 0.2272, 0, 0.7262], ["N", "4i", 0.1547, 0, 0.3401], ["N", "4i", 0.3799, 0, 0.1098]], "relaxed_in": "r²SCAN", "starting_structure": "a calculated one from the Open Quantum Materials Database"}, "values": {"host_band_gap_eV": 1.89, "stable_charges": null, "transition_levels": [{"charges": "+4/0", "above_valence_band_eV": null, "below_conduction_band_eV": null}], "formation_energy_with_fermi_level_at_valence_band_top_eV": {"+4": null, "+2": null, "+1": 1.17, "0": 1.88}, "formation_energy_with_fermi_level_in_mid_gap_eV": null, "growth_for_these_energies": {"favours_the_defect": "most", "chemical_potentials_from_elements_at_0_K_eV": {"P": -0.16, "N": -1.25}, "in_equilibrium_with": ["solid HfP₂ from the Materials Project", "solid HfP from the Materials Project"]}, "capture_of_a_carrier": {"charge_before": 1, "captures": "electron", "zero_phonon_line_eV": 1.17, "relaxation_energy_eV": 0.47, "mean_phonon_energy_meV": 47, "huang_rhys_factor": 10.0, "classical_barrier_to_nonradiative_capture_eV": 0.26, "emission_peak_if_radiative_eV": 0.7, "emission_width_at_300_K_eV": 0.41}}, "ground_state": {"method": "r²SCAN", "program": "our DFT code", "energy_above_hull_meV_per_atom": 0, "magnetic_order": "none"}, "notes_on_the_results": {"notes": ["Charges from +4 to −2 were calculated, in a supercell of 63 atoms whose images lie 9.6 Å apart. There, at one mean-value k-point, away from Γ, VASP relaxed 25 defect structures with PBEsol, and then, with r²SCAN, the best at each charge that the defect held. A relaxation stops, often at its first step in the second functional, once it is predicted to gain under 4 meV more in the first or 8 meV in the second, and that gain is counted. One that runs out of steps may have up to 50 meV left. The size correction (after Kumagai and Oba) uses a static permittivity of 31 to 64 by axis. Of two sites it is on the one that is lowest at a charge of 0, by 0.23 eV in PBEsol. Its other charges were started only there, and on another site its levels may differ.", "Aligned by the mean electrostatic potential, HSE06's valence-band top lies 0.43 eV below r²SCAN's, and its conduction-band bottom 0.12 eV above r²SCAN's, whose gap is 1.33 eV with the supercell's settings. These values leave out spin–orbit coupling, which hardly changes the ground state's gap. Unless it is said below, a deep level stays put while those edges move, so its depth changes by that edge's shift.", "The formation energies and levels are from single points in our DFT code with r²SCAN, at the same k-point, on the structures that VASP relaxed: the perfect cell's and the defect's at charges of +4, +3, +2, +1 and 0. The elements' energies are our DFT code's too, as the chemical potentials are. The structures, the spins, the orbitals that decide which states count and the relaxation that follows a capture are VASP's. So are r²SCAN's own gap and band edges above.", "The level (+4/0) is where those two charges cross, but the charge +3 may be stable between them, since its electron might trap itself in so polar a crystal, and no distortion that would trap it was calculated. The charge of 0 may not be stable at all, since the state at a charge of +3 may lie lower.", "At a charge of 0, it has 4 Hf at 2.45 Å and 2 N at 2.95 Å, where N had 5 Hf at 2.23 to 2.33 Å (of which 1 Hf is now 2.99 Å away), and lies 0.6 Å off the site. At a charge of +4, it has 2 N at 1.77 Å, where N had 5 Hf at 2.23 to 2.33 Å (of which 5 Hf are now 2.82 to 4.41 Å away), and lies 1.9 Å off the site.", "At a charge of +2 it or the atoms near it can rearrange, but the best such structure that was found didn't come out stable: it has 1 N at 1.82 Å, where N had 5 Hf at 2.23 to 2.33 Å (of which 5 Hf are now 2.50 to 3.87 Å away), and lies 1.4 Å off the site.", "At a charge of +1 the defect can capture an electron from the conduction-band bottom, which frees 1.17 eV. The atoms then move, by 2.0 amu^½ Å in mass-weighted distance, and give 0.47 eV to phonons, so the emission peaks at 0.70 eV. Of that relaxation, 0.17 eV is the correction for the cell's size, mostly for the ions' polarisation beyond it. The motion and its forces are only those within the cell. By the forces that set off that motion, the phonons' mean energy is 47 meV, and so the Huang–Rhys factor is 10.0. That makes the band 0.35 eV wide at half its height in the cold, and 0.41 eV at 300 K. The two states' parabolas cross 0.26 eV up, which is the classical barrier to capture without light. Any error in HSE06's gap passes into these energies. This capture is at the level (+1/0), 0.72 eV above the valence-band top and 1.17 eV below the conduction-band bottom. That isn't among the levels above, since the state at a charge of +1 didn't come out stable. In that state, with one unpaired electron and 32% of the atoms' spin on one P, it has 4 Hf at 2.51 Å and 2 N at 2.79 Å, where N had 5 Hf at 2.23 to 2.33 Å (of which 1 Hf is now 3.29 Å away), and lies 0.9 Å off the site. Stiff modes rule the phonons' mean energy, so the Huang–Rhys factor is a lower bound. In our tests in GaN, this method's emission peaks were 0.15 to 0.9 eV too low.", "N₂ is taken as no richer than at 1000 K and 1 bar, and all else is at 0 K. With the Fermi level near enough to the valence-band top its energy is below zero, so it would form until it had pushed the Fermi level back.", "No charge more positive than +4 was calculated, though it may reach one, so a level may be missing, and the formation energy too high. An electron that might trap itself beside it wasn't sought. Only the nearest neighbours are listed, so longer bonds may be left out.", "With two or more holes, this defect may have a lower structure than the search found, since the atoms around it can then bond or move in more ways than were tried. So the values that this is likeliest to change aren't given, and the others are for the structures that were found."]}, "run_times": {"this_property": ["Our DFT code, r²SCAN single point (7 atoms, 108 k-points): 7 s on 4 vCPUs (Intel Xeon).", "Our DFT code, HSE06 single point with band energies (7 atoms, 196 k-points, bands at 4 k-points): 2.3 min on 16 vCPUs (Intel Xeon).", "Our DFT code, r²SCAN single point with band energies (7 atoms, 225 k-points, bands at 4 k-points): 10 s on 4 vCPUs (Intel Xeon).", "Our DFT code, r²SCAN DFPT Γ-point phonons, permittivity and Born charges with their ground state (7 atoms, 240 k-points, further k-points of its own for the field's response): 59 s on 16 vCPUs (AMD EPYC).", "pydefect, finite-size charge corrections, 25 runs: 2 to 4 s each on 4 vCPUs (Intel Xeon), summing to 79 s.", "Our DFT code, r²SCAN single point, 6 runs (63 atoms, 1 k-point): from 35 s (charged cell) to 88 s (spin-polarised, charged cell) on 4 vCPUs (Intel Xeon), summing to 6.4 min.", "Its runs, timed or not, include those on the perfect crystal, and any on an element, but not those behind its hull of competing phases."]}}